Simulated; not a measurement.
{"formula": "TaMnFeGe", "space_group": "F-43m", "property": "piezoelectric response", "method": {"name": "r²SCAN, from the Berry phases and stresses of strained cells, the Born charges and the vibrations at Γ, at 0 K", "program": "dft", "known_error": "In our tests of r²SCAN on three crystals like wurtzite, d₃₃ was 2 to 20% from the measured one, and a soft crystal's coefficients, or those whose electrons' and atoms' parts largely cancel, can be much further off."}, "notes": ["The coefficients are the independent ones of one domain, in Voigt's notation, with x along a and y in the plane of a and b. e is for a held strain, and d for a free crystal. Both change sign in the inverted crystal.", "The values leave out spin–orbit coupling.", "The remaining notes are on the crystal's structure and ground state.", "r²SCAN puts the magnetic metals Cr, Fe and Co too low in energy beside many of their compounds, so one that has been made can seem unstable, most of all where that element is among its competing phases.", "In an intermetallic compound, boride, carbide or silicide of a transition metal, the gap in r²SCAN can be too wide as well as too narrow."], "structure": {"cell": {"a": 5.872}, "sites": [["Ta", "4a", 0, 0, 0], ["Mn", "4c", 0.25, 0.25, 0.25], ["Fe", "4d", 0.75, 0.75, 0.75], ["Ge", "4b", 0.5, 0.5, 0.5]], "relaxed_in": "r²SCAN", "starting_structure": "a calculated one from the Open Quantum Materials Database"}, "values": {"largest_longitudinal_e_C_per_m2": 0.21, "largest_longitudinal_d_pC_per_N": 0.8, "largest_shear_d_pC_per_N": 1.3, "size_of_hydrostatic_d_pC_per_N": 0.0, "largest_longitudinal_g_mV_m_per_N": 1.4, "largest_thickness_coupling_k2_percent": 0.0, "largest_shear_thickness_coupling_k2_percent": 0.0, "largest_clamped_film_e31f_C_per_m2": 0.2, "largest_harvesting_figure_GPa": 0.07, "e_C_per_m2": {"e14": -0.18}, "d_pC_per_N": {"d14": -1.3}, "elastic_constants_GPa": {"C11": 438, "C12": 161, "C44": 137}}, "ground_state": {"method": "r²SCAN", "program": "dft", "energy_above_hull_meV_per_atom": 171, "magnetic_order": "none"}, "notes_on_the_results": {"notes": ["The longitudinal e is largest in size along [111], at −0.21 C/m². Of that, −0.24 comes from the electrons with the atoms held, and +0.03 from the atoms' shifts.", "A plate's most nearly longitudinal thickness vibration has a coupling k² of under 0.1%, however the plate is cut. A shear thickness vibration's k² is under 0.1% in any cut.", "In a film that its substrate holds in the plane, the transverse coefficient e₃₁,f, which is the charge on its faces for a stretch in the plane, is up to 0.20 C/m² in size, with the film's normal along (x, y, z) = (0.43, 0.43, 0.80). With that normal, e₃₁,f is +0.20 C/m² for a stretch along (x, y, z) = (0.71, −0.71, 0.00), against +0.07 for one across that. Of the +0.20, +0.24 comes from the electrons with the atoms held, and −0.04 from the atoms' shifts. The harvesting figure e₃₁,f²/ε is up to 0.07 GPa, with the normal along (x, y, z) = (0.43, 0.43, 0.80), where the film's relative permittivity is 61.5.", "In size, the largest longitudinal d is 0.8 pC/N, along [111]. The largest voltage coefficient g of a plate with electrodes on its faces, which is d over the free crystal's permittivity, both along its normal, is 1.4 mV m/N, along [111]. The largest shear coefficient of any cut is 1.3 pC/N in size, with the field along [001], and the shear in the plane normal to the field. The crystal isn't polar, so an equal pressure on all sides gives no polarisation."]}, "run_times": {"this_property": ["r²SCAN DFPT Γ-point phonons, permittivity and Born charges with their ground state (4 atoms, 9×9×9 k-mesh, further k-points of its own for the field's response): 66 s on 4 vCPUs (Intel Xeon).", "r²SCAN single point with Berry-phase polarisation, 3 runs (4 atoms, 11×11×11 k-mesh): 11 to 24 s each on 4 vCPUs (Intel Xeon), summing to 58 s.", "Together these used 8.3 vCPU-minutes."]}}